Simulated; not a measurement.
{"molecule": "AlMe2(OH)", "what": "The cross section and rate for the ionisation of hydroxodimethylaluminium by electrons, with its polarisability, in the gas", "formula": "C2H7AlO", "ligands": {"Me": "methyl", "OH": "hydroxo"}, "about": "Each species is calculated as one molecule in vacuum, in its lowest form found. Molecules are chosen to fill series, and some have never been made.", "series": ["The ions of MMe2(OH), in the gas", "The ions of Al(OH)X2, in the gas", "The ions of AlMe2X, in the gas", "The ions of AlMeₙ(OH), in the gas", "The ions of AlMe₃₋ₙ(OH)ₙ, in the gas"], "method": {"structure": "The lowest form found of the neutral, a singlet, from starts that the learned potential OrbMol-v2 proposed. It was relaxed in ωB97X-D3(BJ), in PySCF.", "cross_section": "The binary-encounter-Bethe (BEB) model of Kim and Rudd (Phys. Rev. A 50, 3954), a formula with no fitted constant, on the binding and kinetic energies of Hartree–Fock orbitals from PySCF 2.15.1. Those are in def2-TZVP. The level with the largest share (98%) of the orbital that ωB97X-D3(BJ)'s ion lacks is moved to ωB97M-V's vertical ionisation energy, as is any that lies above that, and the others keep Hartree–Fock's energies, which are often too deep. The rates depend strongly on those levels, so they're rougher than the peak. It's the total over all the ions that a collision gives, but leaves out excitation followed by autoionisation. Orbitals of like energies are listed together. Atoms beyond Ne have that basis uncontracted, and SBKJC core potentials, after Huo and Kim (Chem. Phys. Lett. 319, 576). Ionisation from those cores is left out.", "on_G₀W₀'s_levels": "The same sum, on ωB97X-D3(BJ)'s orbitals in that basis, with their binding energies from PySCF's G₀W₀ (density-fitted, by analytic continuation), and with no level moved. Each estimates a band of the photoelectron spectrum, without spin–orbit coupling, though beyond about 20 eV a real band often breaks up into satellites. Levels that DFT puts deeper than 40 eV only keep DFT's energies, and are marked so. A level's make-up is Löwdin's, in the free atoms' orbitals.", "dipole_and_polarisability": "ωB97M-V without its VV10 term, in PySCF, with all electrons in x2c-TZVPPall and diffuse functions. The polarisability is the electronic part alone, from the dipole in small static fields."}, "checks_against_measurements": ["On 13 measured peak cross sections of main-group molecules (etchants, CO2 and halides of Si, Ga, Ge and Sn), BEB on Hartree–Fock's levels is off by a mean of 1.54 Å² (20.6%), and it misses the limits that were set beforehand (20% in values, 50% in their differences, and 85% of those with the right sign). Its mean signed error is -9.8%, and its largest is 3.71 Å². Its differences between related molecules are 38% off, and 10 of the 11 that are clearly not zero have the right sign. On those 13, BEB on G₀W₀'s levels is off by 22.7%, and misses the limits too. On 7 more (alcohols, oxides of nitrogen and C2H2), which are too few to judge, the two are off by 12.5% and 20.6%, or 16.1% and 19.5% with a rough value for SiMe4.", "The rates, and the cross sections away from the peak, aren't checked.", "On 240 measured photoelectron bands up to 20 eV, of 50 small closed-shell molecules with no metal (matched in order), G₀W₀ is off by a mean of 0.24 eV (1.6%) and at most 1.0 eV, which passes the limit of 3% that was set beforehand. On 58 measured first bands of closed shells, many with heavy atoms, G₀W₀ is off by a mean of 0.15 eV (1.3%) and at most 0.5 eV, which passes the limit of 3% that was set beforehand. Radicals' aren't checked.", "On 16 measured polarisabilities (of hydrides, halides, three metallocenes and OsO4), ωB97M-V is off by a mean of 0.31 Å³ (3.6%), which passes the limit of 6% that was set beforehand, as do its trends. It had no case like this one, so this counts as unchecked."], "vertical_ionisation_energy_eV": {"ωB97M-V": 9.96, "PBE0-D3(BJ)": 9.7, "r²SCAN-D4": 9.51, "B2GP-PLYP-D3(BJ)": 9.93, "CCSD(T)": 10.1}, "Hartree–Fock_orbitals_[binding_eV,kinetic_eV,electrons]": [[10.7, 28.8, 2, "moved to the ionisation energy"], [12.5, 31.9, 2], [13.2, 55.1, 2], [14.1, 40.2, 2], [14.6, 25.0, 4], [14.7, 31.3, 2], [14.8, 27.2, 2], [18.2, 48.0, 2], [24.9, 32.0, 4], [35.1, 72.0, 2], [304.4, 435.9, 4], [558.5, 794.4, 2]], "BEB_cross_section_Å²": {"10 eV": 0.00602, "12 eV": 0.296, "15 eV": 1.1, "20 eV": 3.59, "30 eV": 7.05, "50 eV": 9.88, "70 eV": 10.5, "100 eV": 10.2, "200 eV": 8.09, "500 eV": 4.73, "1000 eV": 2.87}, "its_peak": {"eV": 74, "Å²": 10.5}, "BEB_rate_coefficient_for_Maxwellian_electrons_m³_per_s": {"kT = 2 eV": {"value": 1.9e-16, "with_the_methods'_highest_and_lowest_ionisation_energies": [1.8e-16, 2.3e-16]}, "kT = 3 eV": {"value": 1.7e-15, "with_the_methods'_highest_and_lowest_ionisation_energies": [1.7e-15, 2e-15]}, "kT = 5 eV": {"value": 1.2e-14, "with_the_methods'_highest_and_lowest_ionisation_energies": [1.2e-14, 1.3e-14]}, "kT = 10 eV": {"value": 6.9e-14, "with_the_methods'_highest_and_lowest_ionisation_energies": [6.9e-14, 7.2e-14]}}, "on_G₀W₀'s_levels": {"G₀W₀_levels_[binding_eV,kinetic_eV,electrons,make-up]": [[10.2, 31.2, 2, "74% C 2p"], [11.7, 41.9, 2, "46% O 2p, 39% C 2p"], [11.9, 55.7, 2, "92% O 2p"], [13.0, 38.0, 2, "38% O 2p, 36% C 2p"], [13.9, 25.9, 6, "57% C 2p, 36% H 1s"], [14.1, 25.0, 2, "59% C 2p, 36% H 1s"], [17.0, 48.3, 2, "70% O 2p"], [22.0, 32.8, 4, "51% C 2s, 39% H 1s"], [30.3, 72.5, 2, "74% O 2s"], [278.6, 435.5, 4, "99% C 1s", "DFT's"], [522.1, 793.9, 2, "100% O 1s", "DFT's"]], "BEB_cross_section_Å²": {"12 eV": 0.255, "15 eV": 1.44, "20 eV": 4.16, "30 eV": 7.92, "50 eV": 10.9, "70 eV": 11.5, "100 eV": 11.1, "200 eV": 8.74, "500 eV": 5.09, "1000 eV": 3.08}, "its_peak": {"eV": 72, "Å²": 11.5}, "BEB_rate_coefficient_for_Maxwellian_electrons_m³_per_s": {"kT = 2 eV": 2.1e-16, "kT = 3 eV": 2e-15, "kT = 5 eV": 1.4e-14, "kT = 10 eV": 7.8e-14}, "agreement": "Its first level, at 10.24 eV, is 3% above ωB97M-V's vertical ionisation energy. Its peak is 9% above that on Hartree–Fock's levels, and its rate at kT = 3 eV is 15% above theirs."}, "in_ωB97M-V": {"dipole_moment_D": 1.3, "mean_polarisability_Å³": 8.29}, "atoms_in_ωB97X-D3(BJ)_Å": "Al 0.000 0.000 0.000; C 0.442 -0.867 -1.685; H -0.453 -1.022 -2.297; H 0.877 -1.858 -1.518; H 1.153 -0.282 -2.273; C -1.179 -0.780 1.350; H -1.696 -0.023 1.947; H -1.935 -1.431 0.902; H -0.604 -1.399 2.048; O 0.731 1.519 0.281; H 0.581 2.032 1.075", "run_times": ["ωB97X-D3(BJ) relaxations of a neutral species, with its vibrations, and its single points in four functionals and with spin–orbit coupling, and its ions at that structure, its Hartree–Fock orbitals and its dipole in small fields, in PySCF (11 atoms): 394 s on 4 vCPUs (AMD EPYC).", "ωB97X-D3(BJ) single points of a neutral and its cation, with the neutral's Hartree–Fock orbitals and G0W0 levels, in PySCF (11 atoms): 30 s on 4 vCPUs (Intel Xeon)."]}